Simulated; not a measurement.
{"material": "amorphous Hf₄₆Al₃₄La₂₀ oxide", "family": "amorphous high-κ oxides", "design": {"base": "Hf", "second": "La", "second_percent": 20, "third": "Al", "third_percent": 34, "fourth": null, "fourth_percent": 0, "nitrogen": 0}, "nominal_atomic_percent": {"Al": 12.45, "Hf": 16.85, "La": 7.33, "O": 63.37}, "method": "One cell of this glass, which learned potentials quenched from the melt and DFT then relaxed. One cell's values scatter about the glass's. Springs kept the hot anions from pairing. So fast a quench leaves more disorder than a real glass has, and the composition may really crystallise or unmix. VASP then calculated the cells in r²SCAN+rVV10 at one k-point, without spin. A cell counts as relaxed if no force is over 0.15 eV/Å. A learned potential proposes how the ions follow a strain or a field, and directions in which it slides are pinned. That can leave one cell's modulus a fifth too high. The moduli are Voigt's averages, an upper bound. Neighbours are counted within 1.32 times the cation's usual distance to its three nearest anions, and their means are over the cations. The mean bond length averages each kind of bond's median. The formation energy is from the elements' crystals and molecules, whose runs had their own cutoff and k-meshes, with no correction. The electrons' responses are plain r²SCAN's. The spectrum is of independent electrons on a finer mesh, with the empty bands raised by HSE06's shift. Tauc's line is fitted where α is 30,000 to 200,000 per cm, and no gap is given where it ends well below the cells' lowest transitions. The index is at 633 nm, from ε∞ in a finite field, with that spectrum's dispersion.", "check_against_measurements": {"summary": "Against measurements on dense films and bulk glasses of oxides and oxynitrides, this method's mean error, and its root-mean-square error in a change, were: density 1% low and 5% (45 cases); Young's modulus 18% low and 21% (29 cases); index 1% high and 3% (34 cases); dielectric constant κ 3% low and 37% (76 cases); Tauc gap 13% low and 23% (31 cases, and 1 with no value). Over amorphous materials of all sorts, they were 1% high and 2% for 50 bond lengths, and 1% high and 13% for 53 coordination numbers. No formation energy or thermal conductivity was compared.", "properties": {"density": {"bar": "met", "least_change_taken_as_resolved": "12%"}, "Young's modulus": {"bar": "missed, with an error in a change of 21% (23% among films), against a bar of 11% and 64% for predicting no change", "least_change_taken_as_resolved": "26%"}, "refractive index": {"bar": "missed, with an error in a change of 4.1% among films, against a bar of 3.5% and 19% for predicting no change", "least_change_taken_as_resolved": "7%"}, "dielectric constant κ": {"bar": "missed, with an error in a change of 37% (45% among films), against a bar of 15% and 90% for predicting no change", "least_change_taken_as_resolved": "57%"}, "Tauc gap": {"bar": "missed, with an error in a change of 23%, against a bar of 9% and 39% for predicting no change", "least_change_taken_as_resolved": "26%"}, "mean bond length": {"bar": "missed, with an error in a change of 2.7% among films, against a bar of 2% and 22% for predicting no change", "least_change_taken_as_resolved": "4%"}, "mean coordination number": {"bar": "missed, with an error in a change of 13% (15% among films), against a bar of 10% and 69% for predicting no change", "least_change_taken_as_resolved": "17%"}}}, "atoms_in_the_cell": {"Al": 12, "Hf": 17, "La": 8, "O": 64}, "density_g_per_cm3": 7.005, "youngs_modulus_gpa": 121.422, "mean_coordination": 5.811, "mean_bond_length_angstrom": 2.133, "formation_energy_ev_per_atom": -3.586, "static_dielectric_constant": 17.709, "refractive_index": 1.968, "tauc_gap_ev": 5.63, "bulk_modulus_gpa": 85.516, "shear_modulus_gpa": 48.055, "electronic_dielectric_constant": 3.777, "hse06_gap_between_levels_at_gamma_ev": 5.368, "failures": [], "structure_from_the_learned_potential": {"cubic_cell_side_angstrom": 10.924, "positions_angstrom": {"Al": [[8.384, 7.64, 6.354], [6.264, 8.244, 8.65], [1.431, 9.634, 6.219], [6.072, 10.548, 10.47], [3.222, 8.224, 4.408], [9.747, 2.836, 1.294], [2.09, 4.06, 8.501], [3.73, 5.998, 7.094], [0.354, 7.061, 5.554], [9.603, 10.138, 4.997], [5.467, 7.554, 5.908], [2.003, 5.49, 4.007]], "Hf": [[4.608, 0.831, 2.341], [1.184, 7.605, 9.096], [0.223, 5.194, 1.544], [7.517, 2.598, 4.286], [0.146, 8.414, 2.868], [4.861, 5.452, 2.815], [0.718, 1.431, 7.207], [5.554, 8.595, 2.507], [3.099, 0.451, 8.95], [6.948, 5.508, 8.374], [10.096, 4.407, 6.394], [9.79, 4.587, 9.76], [0.381, 10.821, 10.857], [3.957, 6.286, 10.441], [6.347, 2.064, 8.086], [3.056, 9.217, 0.445], [9.114, 7.75, 10.625]], "La": [[3.934, 2.801, 5.482], [6.769, 3.384, 0.54], [2.633, 3.08, 0.786], [8.419, 10.758, 1.997], [6.481, 10.466, 5.469], [8.324, 6.039, 3.418], [8.946, 10.412, 8.457], [0.847, 1.328, 3.591]], "O": [[1.707, 2.133, 5.596], [8.171, 5.937, 10.124], [5.619, 6.776, 9.406], [1.803, 9.452, 9.608], [6.087, 10.457, 1.299], [6.381, 2.727, 6.075], [6.402, 6.746, 2.381], [4.822, 2.09, 0.874], [4.67, 4.925, 0.931], [4.648, 7.992, 0.614], [7.097, 9.211, 9.849], [9.38, 8.068, 1.675], [5.595, 8.835, 7.169], [4.541, 1.379, 7.865], [7.231, 9.368, 3.369], [8.701, 4.574, 7.928], [8.849, 4.021, 4.82], [3.963, 7.24, 3.058], [4.43, 10.159, 9.922], [2.278, 7.322, 10.908], [3.779, 9.91, 2.241], [5.513, 5.929, 6.94], [10.567, 1.198, 1.195], [10.633, 6.381, 3.037], [3.611, 4.762, 4.328], [1.148, 9.414, 1.362], [3.683, 7.193, 5.824], [2.121, 5.091, 2.26], [0.009, 0.57, 9.0], [0.4, 3.794, 0.007], [10.181, 8.241, 8.999], [10.907, 10.733, 6.091], [10.32, 8.402, 4.769], [0.148, 3.308, 2.543], [9.161, 4.677, 1.442], [9.473, 9.921, 10.815], [0.427, 4.728, 8.265], [10.075, 2.487, 6.871], [3.132, 4.368, 7.116], [8.495, 0.737, 4.601], [3.031, 1.86, 3.009], [9.669, 6.458, 6.182], [0.836, 5.248, 5.373], [4.962, 8.88, 4.554], [2.955, 4.539, 9.949], [7.1, 7.175, 5.248], [7.714, 7.431, 7.966], [2.994, 6.725, 8.528], [8.535, 9.39, 6.242], [10.331, 10.306, 3.327], [8.911, 2.953, 10.509], [2.388, 0.639, 0.013], [1.656, 7.271, 4.144], [10.731, 6.397, 10.655], [1.082, 8.025, 6.928], [2.168, 9.653, 4.655], [6.194, 3.83, 9.143], [6.744, 1.135, 9.917], [5.773, 1.311, 3.854], [2.052, 2.272, 8.585], [8.219, 2.255, 2.245], [7.4, 0.598, 7.36], [2.252, 10.743, 7.303], [6.397, 4.161, 3.315]]}}, "structure_relaxed_by_dft": {"cubic_cell_side_angstrom": 10.92, "positions_angstrom": {"Al": [[8.375, 7.639, 6.344], [6.261, 8.234, 8.65], [1.422, 9.632, 6.212], [6.068, 10.542, 10.469], [3.223, 8.237, 4.394], [9.752, 2.84, 1.273], [2.099, 4.054, 8.502], [3.726, 5.992, 7.077], [0.35, 7.059, 5.533], [9.588, 10.145, 4.988], [5.458, 7.554, 5.899], [2.021, 5.504, 3.999]], "Hf": [[4.598, 0.822, 2.352], [1.198, 7.605, 9.086], [0.213, 5.198, 1.547], [7.518, 2.598, 4.281], [0.139, 8.42, 2.863], [4.87, 5.457, 2.809], [0.72, 1.428, 7.218], [5.564, 8.595, 2.513], [3.091, 0.439, 8.945], [6.951, 5.501, 8.36], [10.106, 4.409, 6.385], [9.791, 4.594, 9.742], [0.387, 10.812, 10.855], [3.961, 6.284, 10.434], [6.333, 2.057, 8.101], [3.059, 9.21, 0.447], [9.11, 7.737, 10.628]], "La": [[3.949, 2.787, 5.471], [6.768, 3.404, 0.549], [2.618, 3.066, 0.791], [8.418, 10.759, 1.982], [6.459, 10.479, 5.498], [8.322, 6.024, 3.437], [8.96, 10.379, 8.443], [0.815, 1.35, 3.614]], "O": [[1.713, 2.136, 5.608], [8.165, 5.923, 10.109], [5.627, 6.763, 9.409], [1.81, 9.461, 9.599], [6.08, 10.446, 1.303], [6.395, 2.711, 6.084], [6.407, 6.747, 2.387], [4.819, 2.097, 0.907], [4.686, 4.934, 0.922], [4.656, 7.986, 0.612], [7.099, 9.205, 9.851], [9.364, 8.063, 1.683], [5.593, 8.828, 7.169], [4.532, 1.363, 7.838], [7.239, 9.379, 3.38], [8.709, 4.584, 7.904], [8.854, 4.009, 4.814], [3.956, 7.237, 3.051], [4.428, 10.159, 9.928], [2.277, 7.324, 10.889], [3.775, 9.892, 2.244], [5.509, 5.934, 6.94], [10.556, 1.2, 1.187], [10.633, 6.382, 3.048], [3.622, 4.763, 4.323], [1.146, 9.397, 1.359], [3.674, 7.188, 5.806], [2.117, 5.098, 2.251], [0.009, 0.557, 8.999], [0.378, 3.783, 0.015], [10.184, 8.22, 8.997], [10.893, 10.736, 6.091], [10.326, 8.418, 4.768], [0.15, 3.308, 2.541], [9.149, 4.672, 1.454], [9.485, 9.898, 10.814], [0.439, 4.727, 8.255], [10.076, 2.491, 6.865], [3.144, 4.356, 7.12], [8.495, 0.749, 4.605], [3.006, 1.843, 3.009], [9.657, 6.455, 6.145], [0.85, 5.257, 5.363], [4.965, 8.877, 4.546], [2.939, 4.542, 9.957], [7.088, 7.169, 5.245], [7.716, 7.431, 7.96], [3.001, 6.724, 8.516], [8.524, 9.386, 6.225], [10.326, 10.311, 3.319], [8.906, 2.965, 10.492], [2.387, 0.638, 0.021], [1.654, 7.287, 4.126], [10.722, 6.385, 10.663], [1.08, 8.021, 6.917], [2.191, 9.676, 4.661], [6.197, 3.832, 9.137], [6.72, 1.149, 9.939], [5.74, 1.309, 3.884], [2.049, 2.266, 8.6], [8.215, 2.246, 2.237], [7.382, 0.574, 7.39], [2.239, 10.735, 7.297], [6.397, 4.145, 3.299]]}}, "run_times": ["melt and quench on the learned potential PET-MAD-S 1.6 (with VASP's single points, to correct its pressure), 6 runs (101 atoms): 6,177 to 13,662 s each on 4 vCPUs (AMD EPYC, Intel Xeon).", "r²SCAN+rVV10 relaxation in VASP, 6 runs (101 atoms): 425 to 1,100 s each on 16 vCPUs (AMD EPYC, Intel Xeon).", "r²SCAN response to a field in VASP, 4 runs (101 atoms): 1,762 to 2,155 s each on 16 vCPUs (AMD EPYC, Intel Xeon).", "r²SCAN+rVV10 force constants in VASP, 4 runs (101 atoms): 920 to 1,215 s each on 16 vCPUs (AMD EPYC, Intel Xeon).", "r²SCAN+rVV10 elastic constants in VASP, 6 runs (101 atoms): 946 to 4,918 s each on 16 vCPUs (AMD EPYC, Intel Xeon).", "HSE06 levels in VASP, 4 runs (101 atoms): 208 to 373 s each on 16 vCPUs (AMD EPYC).", "r²SCAN optical spectrum in VASP, 4 runs (101 atoms): 671 to 1,055 s each on 16 vCPUs (AMD EPYC, Intel Xeon)."]}